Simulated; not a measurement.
{"formula": "Y3Ti3Rh9Si2", "space_group": "P-62m", "property": "electric field gradients and quadrupole couplings", "method": {"name": "r²SCAN", "program": "dft", "known_error": "In our tests on 74 crystals, 83 quadrupole couplings of various elements lay typically 10% from the measured ones, and within 25% four times in five, though small ones can be far off."}, "notes": ["The gradients are for atoms at rest. Vzz is the tensor's principal value of largest size. A coupling is the size of eQVzz/h, for the isotope's tabulated quadrupole moment Q (Stone, IAEA, INDC(NDS)-0833, 2021). A site's number counts its element's sites in the structure's order."], "caution": "Some of these results are doubtful; see the notes after them.", "structure": {"cell": {"a": 9.731, "c": 3.351}, "sites": [["Y", "3f", 0.4091, 0, 0], ["Ti", "3f", 0.7753, 0, 0], ["Rh", "3g", 0.1615, 0, 0.5], ["Rh", "6k", 0.1817, 0.707, 0.5], ["Si", "2c", "1/3", "2/3", 0]], "relaxed_in": "r²SCAN", "starting_structure": "a guess, made by putting other elements into another crystal's structure, and relaxing or resizing it with learned potentials"}, "values": {"sites": {"Y": {"Vzz_1e21_V_per_m2": 4.18, "asymmetry": 0.06}, "Ti": {"Vzz_1e21_V_per_m2": -1.65, "asymmetry": 0.8, "Vzz_axis": "along c", "isotope": "49Ti", "quadrupole_coupling_size_MHz": 9.83, "highest_NQR_line_MHz": 1.96}, "Rh1": {"Vzz_1e21_V_per_m2": 12.6, "asymmetry": 0.9}, "Rh2": {"Vzz_1e21_V_per_m2": 4.24, "asymmetry": 0.35}, "Si": {"Vzz_1e21_V_per_m2": -0.94, "asymmetry": 0.0}}}, "ground_state": {"method": "r²SCAN", "program": "dft", "energy_above_hull_meV_per_atom": 11, "magnetic_order": "none"}, "notes_on_the_results": {"notes": ["At Y, Rh1, Rh2 and Si, a coarser mesh of k-points may change the gradient by up to a quarter, or by 0.04 × 10²¹ V/m² where it is small.", "Where the asymmetry is near 1, Vzz's sign and axis say little."]}, "run_times": {"this_property": ["r²SCAN single point with electric field gradients (17 atoms, 931 k-points): 29 s on 16 vCPUs (AMD EPYC).", "r²SCAN single point with electric field gradients (17 atoms, 375 k-points): 51 s on 4 vCPUs (AMD EPYC).", "Together these used 11 vCPU-minutes."]}}